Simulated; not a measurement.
{"formula": "RuSbS", "space_group": "P2_1/c", "property": "band gap's change with temperature", "method": {"name": "the non-adiabatic theory of Allen, Heine and Cardona, with r²SCAN's electrons and harmonic phonons from displaced atoms in a supercell, and a learned potential's thermal expansion", "program": "VASP 6.6.1, with our DFT code for the Born charges, the electronic permittivity and the expansion's effect on the gap; UPET 0.3.1 for the learned potentials; phonopy 4.13.0 to test the phonons; and our own scripts for the force constants, the longest polar waves, Fröhlich's estimate and the expansion", "known_error": "In our tests on tetrahedral group IV, III–V and II–VI semiconductors, 12 slopes near 300 K were typically 12% off measurement, mostly too gentle, and 15 zero-point shifts 40% off (most against the values in Miglio et al., arXiv:2011.12765), mostly too large in size, but other crystals may err far more: in LiH the method missed nearly all of the gap's measured fall from 0 to 300 K."}, "notes": ["Each shift, and each change of the cell, is from the static crystal, whose atoms are at rest. A band edge's shift is positive upward in energy. The edges' wave vectors are the ground state's, and a real or warm crystal may order its valleys otherwise. Excitons, spin–orbit coupling and the phonons' anharmonicity are left out.", "The thermal expansion is by the quasi-harmonic approximation to first order, in the learned potential PET-OMAD, on a structure that the potential relaxed and DFT didn't. Its strains are put on the cell that is given, and DFT gives their effect on the gap.", "Such potentials' expansions are typically 10 to 20% off measurement, and sometimes far more, and they often err on which axis expands more.", "The phonons were calculated in one supercell, of 96 atoms and with one wave vector for its electrons, and interpolated to a mesh of 12×12×12, with a correction for longer polar waves.", "With Sb, spin–orbit coupling can change an edge and its shift.", "Fröhlich's binding, αħω, is what the field of the polar phonons alone would give a carrier at its band edge, and is only for comparison. Its mass is the square of the mean of √m over directions and over the edge's bands, a polar phonon's energy from the edge.", "A band edge's k is in the reciprocal vectors of the cell that is given.", "The gap at 300 K is the ground state's gap without spin–orbit coupling plus the shift, so it has that gap's error."], "caution": "The crystal's structure or ground state is in some doubt; see the notes after the results.", "structure": {"cell": {"a": 6.221, "b": 6.158, "c": 6.232, "beta": 111.59}, "sites": [["Ru", "4e", 0.204, 0.0124, 0.1974], ["Sb", "4e", 0.3506, 0.6287, 0.1291], ["S", "4e", 0.1471, 0.1321, 0.8204]], "relaxed_in": "r²SCAN", "starting_structure": "a calculated one from the Materials Project"}, "values": {"slope_at_300_K_meV_per_K": -0.43, "zero_point_shift_meV": -92, "shift_at_300_K_meV": -170, "change_from_0_to_300_K_meV": -78, "band_gap_at_300_K_in_r²SCAN_eV": 0.88, "by_vibrations_at_a_fixed_lattice": {"slope_at_300_K_meV_per_K": -0.41, "zero_point_shift_meV": -90, "shift_at_300_K_meV": -164}, "by_thermal_expansion": {"slope_at_300_K_meV_per_K": -0.02, "zero_point_shift_meV": -2, "shift_at_300_K_meV": -6}, "valence_edge_at_a_fixed_lattice": {"at": "the zone-boundary point k = (0.5, 0, 0)", "slope_at_300_K_meV_per_K": 0.17, "zero_point_shift_meV": 37, "shift_at_300_K_meV": 67}, "conduction_edge_at_a_fixed_lattice": {"at": "Γ", "slope_at_300_K_meV_per_K": -0.24, "zero_point_shift_meV": -53, "shift_at_300_K_meV": -97}, "frohlich_coupling": {"hole": 0.3, "electron": 0.46}, "frohlich_binding_meV": {"hole": 10, "electron": 15}, "frohlich_mass_m_e": {"hole": 0.7, "electron": 1.7}, "mean_electronic_permittivity": 18.3, "mean_static_permittivity": 26.8, "mean_polar_phonon_meV": 33, "mean_phonon_meV": 28, "rms_displacement_along_one_axis_pm": {"S": {"0 K": 4.3, "300 K": 6.2}, "Ru": {"0 K": 3.0, "300 K": 5.2}, "Sb": {"0 K": 3.1, "300 K": 6.0}}, "volume_change_in_a_learned_potential_percent": {"0 K": 0.53, "300 K": 1.08}, "axes_change_at_300_K_in_a_learned_potential_percent": {"a": 0.24, "b": 0.47, "c": 0.39}}, "ground_state": {"method": "r²SCAN", "program": "our DFT code", "energy_above_hull_meV_per_atom": 0, "band_gap_eV": 1.05, "band_gap_with_spin_orbit_eV": 1.05, "magnetic_order": "none"}, "notes_on_the_results": {"notes": ["A second learned potential, PET-MAD, gives its own expansion, likewise of a structure that it relaxed, which moves the gap by 0 meV at 0 K and −4 meV at 300 K, with a slope of −0.014 meV/K.", "Halving that mesh moves the shifts at 0 and 300 K by 4 and 1 meV, and the slope by 0.01 meV/K.", "In VASP's runs for the vibrations, the gap between the wave vectors of the ground state's edges is 1.05 eV before any shift.", "The remaining notes are on the crystal's structure and ground state.", "Without spin–orbit coupling, a narrow gap in r²SCAN of a compound of Sb, Te, Hg or Tl can be too wide as well as too narrow."]}, "run_times": {"this_property": ["Our DFT code, r²SCAN single point, 8 runs (12 atoms): from 13 s (5×5×5 k-mesh) to 27 s (180 k-points) on 4 vCPUs (AMD EPYC), summing to 2.8 min.", "Our DFT code, r²SCAN DFPT permittivity and Born charges with their ground state (12 atoms, 5×5×5 k-mesh, further k-points of its own for the field's response): 43 s on 16 vCPUs (AMD EPYC).", "The learned potential PET-OMAD, relaxation, and quasi-harmonic phonons in supercells (12-atom unit cell): 2.3 min on 4 vCPUs (AMD EPYC).", "Our DFT code, r²SCAN single point with band energies, 7 runs (12 atoms, 40 k-points): from 15 s (bands at 47 k-points) to 23 s (bands at 69 k-points) on 4 vCPUs (AMD EPYC), summing to 2.3 min.", "The learned potential PET-MAD, relaxation, and quasi-harmonic phonons in supercells (12-atom unit cell): 2.9 min on 4 vCPUs (AMD EPYC).", "Our DFT code, r²SCAN single point with band energies, 5 runs (12 atoms, 40 k-points): from 8 s (bands at 1 k-point) to 13 s (bands at 45 k-points) on 4 vCPUs (AMD EPYC), summing to 54 s."]}}